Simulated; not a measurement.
{"formula": "BiPaV2O8", "space_group": "I-4m2", "property": "magnetic ground state among collinear orders", "method": {"name": "r²SCAN", "program": "dft", "known_error": "On oxides and halides that come out as metals without a U in our tests, it told rightly whether a magnet has a net moment or is an antiferromagnet in 25 of 44, and gave moments to 32 of 38 that have no magnetic order. Its competing phases and elements may have used any of our builds. Put on one zero, their energies agreed within 0.13 meV per atom in nine of ten, but about one magnetic run in fifty ended in another state."}, "notes": ["The moments are spins alone, and a site's is that within a sphere whose radius is about 0.4 of its atom's shortest bond.", "A label such as V1 counts that element's sites, in the structure's order.", "The values with spin–orbit coupling rest on a further run, with no atom moved and the spins started along c. All the others leave it out.", "The polarisation is averaged over about 0.1 eV.", "Few compounds of Pa have been made, so a missing competing phase is likelier than usual.", "Without a U, r²SCAN can turn an insulating oxide or halide with moments into a metal.", "r²SCAN can give a metal moments that are too large, or that the real one lacks, and can choose the wrong order."], "caution": "Some of these results are doubtful; see the notes after them.", "structure": {"cell": {"a": 7.145, "c": 6.559}, "sites": [["Bi", "2a", 0, 0, 0], ["Pa", "2c", 0, 0.5, 0.25], ["V", "2b", 0, 0, 0.5], ["V", "2d", 0, 0.5, 0.75], ["O", "8i", 0.1982, 0, 0.6829], ["O", "8i", 0.3209, 0, 0.0775]], "relaxed_in": "r²SCAN", "starting_structure": "a calculated one from the Alexandria database"}, "values": {"magnetic_order": "ferromagnetic", "kind_of_order_is_decided_in_this_method": false, "net_moment_μB_per_formula_unit": 2.0, "magnetisation_T": 0.14, "site_moments_μB": {"Pa": 0.22, "V1": 1.22, "V2": 0.07}, "spin_polarisation_at_fermi_level_percent": 99, "whole_band_gap_of_the_insulating_spin_eV": 3.05, "with_spin_orbit": {"sizes_of_spin_moments_μB": {"Pa": 0.19, "V": {"from": 0.07, "to": 1.22}}, "net_spin_moment_μB_per_formula_unit": 1.95}, "without_it_on_the_same_k_points": {"sizes_of_spin_moments_μB": {"Pa": 0.22, "V": {"from": 0.07, "to": 1.23}}, "net_spin_moment_μB_per_formula_unit": 2.0}, "list_of_orders": [{"order": "parallel spins", "energy_meV_per_magnetic_atom": 0}, {"order": "spins opposed in all of the V1–V1 pairs at 6.02 Å, none at 6.56 Å and none at 7.14 Å", "energy_meV_per_magnetic_atom": 7.0}, {"order": "spins opposed in 3/4 of the V1–V1 pairs at 6.02 Å, half at 6.56 Å and 1/4 at 7.14 Å", "energy_meV_per_magnetic_atom": 8.7}, {"order": "spins opposed in half of the V1–V1 pairs at 6.02 Å, all at 6.56 Å and half at 7.14 Å", "energy_meV_per_magnetic_atom": 11.2}]}, "ground_state": {"method": "r²SCAN", "program": "dft", "energy_above_hull_meV_per_atom": 82}, "notes_on_the_results": {"notes": ["By their coarse meshes of k-points, the list's energies can be several meV off.", "The magnetic order is undecided, since the lowest states are too close to rank with confidence. One of them has opposed spins and no net moment, and the values are for another. The pairs that O bridges at over 140° are Pa–O–V at 3.93 Å (151°).", "This is the lowest state found from nine collinear starts. The list's distances and energies, per magnetic atom, are from rougher runs with fewer k-points, on the structure relaxed from parallel spins. With the two compared states relaxed and with the full k-points, the best other state (spins opposed in half of the pairs at 6.02 Å, all at 6.56 Å and half at 7.14 Å) lies 0.6 meV per magnetic atom higher. The gap depends on the order: in r²SCAN and on the same k-points, another state, with opposed spins and no net moment, has a gap of 0.30 eV. The list leaves out further states, from +12.3 up. The atoms that count as magnetic here are half of the V.", "The best other state, which lay at +11.2 meV per magnetic atom in the rougher runs, has relaxed into a structure that differs from the ground state's by shifts of up to 0.15 Å. A start with parallel spins that is relaxed from there reaches no clearly lower form.", "It is a half-metal, with its gap in the minority spin."]}}